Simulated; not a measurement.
{"fragment": "Ru(dmbd)(CO)3", "formula": "RuC9H10O3", "covered_by": "CO*, 12 in the cell, or 7.5 a nm²", "abbreviations": {"dmbd": "2,3-dimethylbutadiene, C6H10"}, "face": "Ru(0001)", "about": "Part of a network of reactions for the thermal atomic layer deposition of Ru on itself. The slab was cut from the crystal at rev-vdW-DF2's lattice (a = 2.711, c = 4.276 Å), and is 6.4 Å thick, with its lowest 50% of atoms held. In rev-vdW-DF2's tests of this slab with Cl, CO and an adatom, a finer k-mesh than the energies' moved an energy of adsorption by up to 0.01 eV (0.5%), a wider cell (where the site was the same) by 0.01 eV (0.6%), and more held layers by 0.07 eV (3.3%), where the percentages are of those energies' mean size.", "method": "Plane-wave PAW DFT in our DFT code. rev-vdW-DF2 made the structures and vibrations, from starts that learned potentials proposed, and r²SCAN+rVV10, optB88-vdW and RPBE are single points on those structures. optB88-vdW is close kin to rev-vdW-DF2, so their agreement shows little. RPBE has no dispersion, so it binds large fragments too weakly, to the slab and to each other. A star marks what is adsorbed. Energies are electronic, with no zero-point energy unless they say so. PET-MAD ran with D3 dispersion. The slab is Ru100, with its lowest 50 atoms held, in a cell of 1.59 nm² by 25 Å, with a dipole correction. Its k-mesh is 2×2 shifted for structures and 3×3 shifted for energies, which are extrapolated from a Gaussian smearing of 0.2 eV. Each energy had a search for lower electronic states. rev-vdW-DF2's also tested for a magnet, and the other methods have spin only where it found one. In a bond or a structure the slab's atoms are marked (s) and the layer's (l), and z is from the slab's highest atom under the layer alone. Atoms count as bonded within 1.22 times the sum of their covalent radii plus 0.1 Å, and hollows of different stacking aren't told apart. Wavenumbers are with the slab held still, so by the reduced mass the stretch of a bond to one of its atoms is too low, by up to about half where that atom is much the lighter. The layer is held still too, so the stretch of a heavy atom's bond to one of its light atoms can be several times too low. The layer's copies are spectators, and whatever the equation names is added to them. Every structure has that same count, which stay whole on the slab but are arranged anew, and its energy is taken against the layer alone, as its own search arranged it, which needn't be the lowest way. What is added can squeeze the spectators into the rest of a small cell, which can cost more than on a wide face at this coverage. Only a metal atom that is added, bare or in a complex, may bond to spectators, and not if one of its ligands is their like. Any other bond to one counts as another species, and so as another step. Whether such a layer would form, or last at a process's temperature, isn't tested here.", "the_layer_alone_in_rev-vdW-DF2": {"copies_by_their_bonds": {"C to 1 Ru": 9, "C to 3 Ru": 3}}, "known_errors": ["Against 9 binding energies of H, O and small molecules on Ru, Rh and Ir, derived from measurements, the mean absolute error was 0.33 eV (29% of the mean size) in rev-vdW-DF2, 0.49 (43%) in r²SCAN+rVV10, 0.33 (29%) in optB88-vdW and 0.29 (25%) in RPBE. In rev-vdW-DF2, all of them were too strong. RPBE's error is mostly that of NH₃ and two alkanes, which it binds too weakly or not at all. In rev-vdW-DF2, 7 differences between them of over 0.2 eV (0.61 on average) were 25% off, and 100% had the right sign. So rev-vdW-DF2 missed our pass mark (0.2 eV and 25%, with differences under 50% off and 85% right in sign). Trends between faces are barely tested. No measured case had a halogen, a precursor or a large ligand, or was on Mo or a compound.", "In all 26 whole reactions that were checked against tabulated enthalpies (of metal halides, carbonyls and RuO₄), all four methods put the way from the gaseous precursor to the film too far uphill, by a mean 1.6 to 1.9 eV a molecule (47% to 57% of the mean size). Their spread doesn't show this error, and how it's shared among the steps is unknown.", "That check is of clean faces. Among spectators only two values were checked, water's binding among O on Ru and CO's barrier to burning among O on Rh (with 0.44 of a layer, against the measured 0.5), and the mean absolute error was 0.18 eV (20% of the mean size) in rev-vdW-DF2, 0.33 (37%) in r²SCAN+rVV10, 0.18 (21%) in optB88-vdW and 0.27 (30%) in RPBE. These are too few for a pass.", "A lower arrangement may exist. A fragment that is no step's reactant has seldom had such a start.", "Of 161 random states and tops on covered faces, a search twice as long from another seed found one lower by over 0.1 eV for 29 (18%), by 1.12 eV at most, and only a higher one for 25. It found one for 1 of the 2 that had none.", "In 14 random cases with no spin in the narrower cells, VASP's r²SCAN+rVV10 gave the saddles' heights over their two ends within 0.008 eV of this program's on average (1.0% of their mean size), and 0.04 eV at worst."], "search": "The learned potential PET-MAD relaxed 56 starts, and then 32 changes to the lowest. The starts brought the free molecule down onto the layer or into a hole in it, or took its poses from the clean face, so a lower form may lie behind a barrier. Another learned potential relaxed the lowest again. DFT relaxed 4 of the proposed structures.", "reaction": "Ru(dmbd)(CO)3(g) → Ru(dmbd)(CO)3*", "its_energy_eV": {"covered": {"rev-vdW-DF2": -3.32, "r²SCAN+rVV10": -3.93, "optB88-vdW": -3.1, "RPBE": 0.7, "range": "4.63 eV, 168% of their mean size (0.83 eV without RPBE)", "signs": "differ, but only by RPBE's"}, "clean": {"rev-vdW-DF2": -3.77, "r²SCAN+rVV10": -4.39, "optB88-vdW": -3.63, "RPBE": -0.92}}, "rise_from_the_clean_face_eV": {"rev-vdW-DF2": 0.45, "r²SCAN+rVV10": 0.45, "optB88-vdW": 0.53, "RPBE": 1.62, "range": "1.17 eV, 153% of their mean size (0.08 eV without RPBE)", "signs": "agree"}, "entrance": "PET-MAD pressed the molecule through the layer onto the slab and lifted it off in several ways, and DFT relaxed only the highest point of the lowest one or two, with the height of its centre held and springs that keep its bonds from stretching far, which can raise it. A point whose layer then moved by over 0.8 Å is passed over, so the easiest way in may be lower. It lay 5.7 Å from the slab, and at -0.19 eV against the free molecule in rev-vdW-DF2. So no clear barrier over the gas was seen, but the potential may hide one further in. The layer moved by up to 0.3 Å in that relaxation, so a point further in may lie higher.", "in_rev-vdW-DF2": {"bonded": "Ru to 3 Ru; C to 1 Ru; C to 3 Ru (×2); O to 1 Ru (×2)", "bonded_on_the_clean_face": "Ru to 3 Ru; C to 1 Ru (×2); C to 3 Ru; C to 2 Ru; O to 1 Ru", "bonds_to_the_slab_Å": {"Ru1–Ru(s)": [2.68, 2.69, 3.14], "C18–Ru(s)": [1.99], "C20–Ru(s)": [2.08, 2.12, 2.32], "O21–Ru(s)": [2.2], "C22–Ru(s)": [2.05, 2.29, 2.36], "O23–Ru(s)": [2.25]}, "own_bonds_Å": {"Ru1–C2": 2.19, "Ru1–C5": 2.29, "C2–C5": 1.44, "C5–C6": 1.5, "Ru1–C10": 2.29, "C5–C10": 1.43, "Ru1–C11": 2.19, "C10–C11": 1.44, "C10–C14": 1.5, "Ru1–C18": 2.03, "C18–O19": 1.21, "Ru1–C20": 2.18, "C20–O21": 1.25, "Ru1–C22": 2.14, "C22–O23": 1.24}, "bader_charge_e": -0.83, "bader_charges_e": {"Ru1": 0.66, "C2": -0.12, "C5": -0.05, "C6": 0.03, "C10": -0.05, "C11": -0.13, "C14": 0.03, "C18": 0.65, "O19": -1.1, "C20": 0.4, "O21": -1.05, "C22": 0.44, "O23": -1.07}, "work_function_eV": {"the_layer_alone": 6.45, "with_it": 5.54}, "wavenumbers_cm-1": "57 75 78 127 136 142 150 176 192 195 203 208 220 236 284 296 315 327 332 349 365 373 390 391 419 423 435 458 471 484 500 542 586 724 806 822 899 968 974 983 985 993 1010 1014 1176 1266 1329 1362 1365 1399 1405 1418 1428 1440 1449 1459 1460 1472 1616 2934 2939 3020 3023 3039 3046 3064 3068 3128 3139", "to_the_nearest_spectators_Å": ["H4–O(l) 2.26", "H13–O(l) 2.66", "C20–C(l) 2.80"], "structure_Å": "Ru1 0.00 0.00 2.20; C2 0.65 1.32 3.83; H3 1.64 0.97 4.14; H4 0.60 2.39 3.65; C5 -0.54 0.69 4.33; C6 -1.70 1.48 4.84; H7 -1.67 1.44 5.94; H8 -1.63 2.54 4.55; H9 -2.67 1.09 4.52; C10 -0.54 -0.74 4.30; C11 0.66 -1.35 3.80; H12 1.64 -1.00 4.13; H13 0.62 -2.42 3.58; C14 -1.71 -1.55 4.78; H15 -1.65 -2.58 4.43; H16 -1.67 -1.56 5.88; H17 -2.68 -1.13 4.49; C18 1.98 -0.03 1.75; O19 3.09 -0.04 2.24; C20 -1.38 -1.52 1.47; O21 -2.35 -2.08 2.01; C22 -1.25 1.60 1.53; O23 -2.21 2.18 2.06; Ru(s) -1.45 -0.05 -0.05; Ru(s) 1.32 -0.10 -0.13; Ru(s) -0.07 2.22 -0.02; Ru(s) -2.82 -2.42 -0.11; Ru(s) -0.09 -2.39 0.08; Ru(s) -2.81 2.29 -0.11; O(l) 0.97 4.51 2.98; O(l) 2.67 -3.77 2.56; C(l) -0.16 -4.04 1.39"}, "doubts": ["Some of these results are doubtful; see the notes after them."], "notes_on_the_results": {"doubts": ["Ru(dmbd)(CO)3* on the clean face has a ligand that touches its Ru only by another atom than the usual C, which is 2.70 Å away.", "In rev-vdW-DF2 1 of 4 starts of Ru(dmbd)(CO)3* on the clean face didn't stay as they were. The lowest of those became Ru(dmbd)(CO)2* + CO*, 0.15 eV above the given state, which may be short-lived."]}, "run_times": ["a search for a fragment's layers with the learned potential PET-MAD (162 atoms): 6,387 s on 16 vCPUs (Intel Xeon).", "anneals by molecular dynamics, and relaxations with a learned potential, and not DFT (124 atoms): 108 s on one shared H100.", "relaxations with a learned potential, and not DFT, 2 runs (124 to 147 atoms): 2 to 5 s each on one shared H100.", "rev-vdW-DF2 relaxation of a slab in our DFT code, 8 runs (124 to 147 atoms): 232 to 908 s each on 16 vCPUs (AMD EPYC, Intel Xeon).", "rev-vdW-DF2 single point on a slab in our DFT code, with a search for lower electronic states, 4 runs (124 to 147 atoms): 62 to 3,045 s each on 16 vCPUs (AMD EPYC, Intel Xeon).", "a search for a fragment's poses with the learned potential PET-MAD (123 atoms): 978 s on 16 vCPUs (AMD EPYC).", "a search for a fragment's poses among spectators with the learned potential PET-MAD (147 atoms): 1,620 s on 16 vCPUs (Intel Xeon).", "r²SCAN+rVV10 single point on a slab in our DFT code, with a search for lower electronic states, 4 runs (124 to 147 atoms): 342 to 962 s each on 16 vCPUs (AMD EPYC, Intel Xeon).", "optB88-vdW single point on a slab in our DFT code, with a search for lower electronic states, 4 runs (124 to 147 atoms): 107 to 284 s each on 16 vCPUs (AMD EPYC, Intel Xeon).", "RPBE single point on a slab in our DFT code, with a search for lower electronic states, 4 runs (124 to 147 atoms): 110 to 328 s each on 16 vCPUs (AMD EPYC, Intel Xeon).", "rev-vdW-DF2 force constants of an adsorbate by finite differences in our DFT code, 4 runs (147 atoms): 1,468 to 4,151 s each on 16 vCPUs (AMD EPYC, Intel Xeon).", "rev-vdW-DF2 relaxation with a molecule's height held in our DFT code, with the learned potential PET-MAD choosing the steps, 2 runs (147 atoms): 802 to 1,112 s each on 16 vCPUs (AMD EPYC, Intel Xeon).", "a run of our DFT code that needed more memory, 2 runs (124 to 147 atoms): 412 to 525 s each on 16 vCPUs (Intel Xeon).", "rev-vdW-DF2 single point on a slab in our DFT code, with a search for lower electronic states, 2 runs (124 to 147 atoms): 513 to 661 s each on 32 vCPUs (AMD EPYC)."]}